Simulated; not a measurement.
{"formula": "MnCr2VTe6", "space_group": "R3", "property": "plasma frequency and Fermi velocity", "method": {"name": "r²SCAN+rVV10", "program": "The DFT code and BoltzTraP2 26.3.1", "known_error": "In our tests on 28 metals, its plasma frequencies missed the measured ones by 13% in the median and were mostly too high, most of all in the magnets Fe and FeSn, at 1.7 and 2.6 times the measured."}, "notes": ["BoltzTraP2 interpolated the bands from 371 irreducible k-points. The sums over the Fermi surface are at 300 K, without spin–orbit coupling. The plasma frequency is Drude's, unscreened. All electrons are taken to have one mean free path λ, which isn't calculated. Correlations that make electrons heavier are left out.", "These are the figures of the magnetic order that is given, and can change much with that order.", "The remaining notes are on the crystal's structure and ground state.", "r²SCAN+rVV10 can give a metal moments that are too large, or that the real one lacks, and can choose the wrong order."], "structure": {"cell": {"a": 6.936, "c": 18.288}, "sites": [["Mn", "3a", 0, 0, 0], ["Cr", "3a", 0, 0, 0.1876], ["Cr", "3a", 0, 0, 0.6876], ["V", "3a", 0, 0, 0.4977], ["Te", "9b", -0.0017, 0.3154, 0.095], ["Te", "9b", 0.0195, 0.669, 0.2607]], "relaxed_in": "r²SCAN+rVV10", "starting_structure": "a calculated one from the Alexandria database"}, "values": {"plasma_frequency_eV": 1.35, "rms_fermi_velocity_1e5_m_per_s": 1.92, "resistivity_times_mean_free_path_1e-16_ohm_m2": 57.5, "lowest_plasma_frequency_eV": 1.32, "highest_plasma_frequency_eV": 1.42, "resistivity_times_mean_free_path_along_best_axis_1e-16_ohm_m2": 57.4, "resistivity_times_mean_free_path_along_worst_axis_1e-16_ohm_m2": 57.5, "spin_polarisation_of_current_percent": 59}, "ground_state": {"method": "r²SCAN+rVV10", "program": "dft", "energy_above_hull_meV_per_atom": 64, "magnetic_order": "ferromagnetic"}, "notes_on_the_results": {"notes": ["The plasma frequency is 1.32 eV in the ab plane and 1.42 along c, with a root mean square of 1.35.", "The resistivity times λ is 57.4 × 10⁻¹⁶ Ω m² in the ab plane and 57.5 along c, with a harmonic mean of 57.5.", "The mean plasma frequency is 1.21 eV for the majority spin and 0.61 eV for the minority spin, which add in squares. In these sums the two spins have 0.47 and 0.01 states per eV and atom, with root-mean-square velocities of 1.74 and 5.40 × 10⁵ m/s. With one relaxation time, the current's spin polarisation is 59%, in favour of the majority spin."]}, "run_times": {"this_property": ["r²SCAN+rVV10 single point with band energies, 5 runs (10 atoms, 7×7×7 k-mesh, spin-polarised): from 30 s (bands at 56 k-points) to 87 s (bands at 320 k-points) on 16 vCPUs (AMD EPYC), summing to 4.7 min.", "BoltzTraP2, band interpolation and Boltzmann transport, 3 runs (10 atoms, 10 bands): from 3 s (56 irreducible k-points) to 5 s (371 irreducible k-points) on 4 vCPUs (AMD EPYC), summing to 12 s.", "Together these used 75 vCPU-minutes."]}}